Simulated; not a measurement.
{"formula": "Cu2Ga3Al", "space_group": "P-4m2", "property": "orbital make-up of the electronic states", "method": {"name": "r²SCAN, with Löwdin's projections of the states", "program": "our DFT code", "known_error": "In our tests on 61 crystals, our DFT code and VASP agreed within 0.05 eV on a centre and 1 point on a share nine times in ten, but another choice of orbitals often changes a share by 10 to 60% of itself, and typically moves a centre by 0.1 eV, or by 0.3 for an early metal's d and 0.7 for a metal's p."}, "notes": ["Our DFT code projects the states on free atoms' orbitals, made orthogonal by Löwdin's method, and our own script averages over energy, so counts and shares are approximate.", "A shell's centre is the mean energy of the middle 80% of its filled states, over all its element's atoms, and its marks are the means around their 10% and 90% points. Its count includes its share of the bonds, so a formally empty shell has one too.", "Energies are from the Fermi level, and states are counted down to −12 eV, or −17 for Ga 4s, Ga 4p and Al 3p. A shell may have gaps between its marks, so its centre is a mean and needn't be a level. Weight in a distant band can pull a mark far out, and the centre too.", "Densities of states are of both spins, and are converged to about 5%, except beside narrow peaks and in dips. Those at the Fermi level are averaged over about 0.1 eV, so beside a steep edge they take in its tail.", "The rest of the states lies in shells that aren't named, such as most elements' outer s, or in no orbital, as between the atoms. Most metals' empty p shells aren't projected on, so their neighbours' counts and shares take in part of that weight."], "structure": {"cell": {"a": 4.058, "c": 5.723}, "sites": [["Cu", "2g", 0, 0.5, 0.2514], ["Ga", "1a", 0, 0, 0], ["Ga", "1b", 0.5, 0.5, 0], ["Ga", "1c", 0.5, 0.5, 0.5], ["Al", "1d", 0, 0, 0.5]], "relaxed_in": "r²SCAN", "starting_structure": "a calculated one from the Open Quantum Materials Database"}, "values": {"filled_shells": {"Cu 3d": {"electrons_per_atom": 9.6, "centre_eV": -4.13, "lower_mark_eV": -5.0, "upper_mark_eV": -3.2}, "Ga 4s": {"electrons_per_atom": 1.2, "centre_eV": -6.55, "lower_mark_eV": -9.9, "upper_mark_eV": -1.8}, "Ga 4p": {"electrons_per_atom": 2.2, "centre_eV": -3.73, "lower_mark_eV": -8.3, "upper_mark_eV": -0.7}, "Al 3p": {"electrons_per_atom": 2.1, "centre_eV": -3.95, "lower_mark_eV": -8.7, "upper_mark_eV": -0.7}}, "states_at_the_fermi_level_per_eV_per_atom": 0.29, "mean_states_per_eV_per_atom_in_ranges_from_the_fermi_level": {"−1.5 to 0 eV": 0.32, "−0.3 to 0 eV": 0.3, "0 to 0.3 eV": 0.28, "0 to 1.5 eV": 0.26}, "shares_at_the_fermi_level_percent": {"Ga 4p": 52, "Al 3p": 15, "Ga 4s": 13, "Cu 3d": 9, "the rest": 11}, "states_at_the_fermi_level_per_eV_per_atom_of_its_element": {"Cu 3d": 0.08, "Ga 4s": 0.077, "Ga 4p": 0.3, "Al 3p": 0.25}}, "ground_state": {"method": "r²SCAN", "program": "our DFT code", "energy_above_hull_meV_per_atom": 5, "magnetic_order": "none"}, "notes_on_the_results": {"notes": ["Within 1.5 eV of the Fermi level the density of states, per eV and atom and averaged over about 0.1 eV, is highest (0.36) at the lower end of that range. Within 1.5 eV of the Fermi level it is lowest (0.24) at +1.10 eV."]}, "run_times": {"this_property": ["Our DFT code, r²SCAN single point with density of states (6 atoms, 486 k-points, 3,072-point k-mesh for the density of states): 47 s on 4 vCPUs (AMD EPYC)."]}}